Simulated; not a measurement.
{"formula": "V2O5", "space_group": "Pmmn", "property": "orbital make-up of the electronic states", "method": {"name": "r²SCAN+rVV10, with Löwdin's projections of the states", "program": "our DFT code", "known_error": "In our tests on 61 crystals, our DFT code and VASP agreed within 0.05 eV on a centre and 1 point on a share nine times in ten, but another choice of orbitals often changes a share by 10 to 60% of itself, and typically moves a centre by 0.1 eV, or by 0.3 for an early metal's d and 0.7 for a metal's p."}, "notes": ["Our DFT code projects the states on free atoms' orbitals, made orthogonal by Löwdin's method, and our own script averages over energy, so counts and shares are approximate.", "A shell's centre is the mean energy of the middle 80% of its filled states, over all its element's atoms, and its marks are the means around their 10% and 90% points. Its count includes its share of the bonds, so a formally empty shell has one too.", "What a shell has below the lowest energy that is counted, as in the 2s bands of N, O and F, is left out, so its count can be short.", "Energies are from the valence-band top, and states are counted down to −12 eV. A shell may have gaps between its marks, so its centre is a mean and needn't be a level. Weight in a distant band can pull a mark far out, and the centre too.", "The shares of the highest filled and the lowest empty state are means over any states that are degenerate with them. Those within 0.3 eV can differ, since a flatter band nearby can outweigh that state.", "The rest of the states lies in shells that aren't named, such as most elements' outer s, or in no orbital, as between the atoms. Most metals' empty p shells aren't projected on, so their neighbours' counts and shares take in part of that weight.", "The remaining notes are on the crystal's structure and ground state.", "A real form can lie above another if it is made at high pressure or temperature. DFT can also misrank two forms, as r²SCAN puts rutile above anatase, and hcp Co above bcc.", "In our tests on thirteen oxides of pentavalent V, the gap in r²SCAN was from 13% narrower than the measured one to 30% wider, and more often wider."], "caution": "The crystal's structure or ground state is in some doubt; see the notes after the results.", "values": {"filled_shells": {"V 3d": {"electrons_per_atom": 2.9, "centre_eV": -3.29, "lower_mark_eV": -4.8, "upper_mark_eV": -1.6}, "O 2p": {"electrons_per_atom": 4.7, "centre_eV": -2.37, "lower_mark_eV": -4.6, "upper_mark_eV": -0.5}}, "shares_within_0.3_eV_of_the_valence_band_top_percent": {"O 2p": 96, "V 3d": 3, "the rest": 2}, "shares_within_0.3_eV_of_the_conduction_band_bottom_percent": {"V 3d": 89, "O 2p": 10, "the rest": 1}, "shares_of_the_highest_filled_state_percent": {"O 2p": 98, "V 3d": 1, "the rest": 1}, "shares_of_the_lowest_empty_state_percent": {"V 3d": 95, "O 2p": 5}}, "structure": {"origin_choice": 2, "cell": {"a": 3.535, "b": 11.564, "c": 4.222}, "sites": [["V", "4e", 0.25, 0.1018, 0.1118], ["O", "2a", 0.25, 0.25, 0.0064], ["O", "4e", 0.25, 0.1032, 0.4852], ["O", "4e", 0.25, 0.5687, 0.9962]], "relaxed_in": "r²SCAN+rVV10", "starting_structure": "a calculated one from the Materials Project"}, "ground_state": {"method": "r²SCAN+rVV10", "program": "our DFT code", "energy_above_hull_meV_per_atom": 13, "magnetic_order": "none"}, "notes_on_the_results": {"notes": ["The remaining notes are on the crystal's structure and ground state.", "The crystal's relaxation began in space group Pnma with 28 atoms in the primitive cell, and ended within 0.03 Å of the higher symmetry of space group Pmmn.", "The crystal lies 13 meV per atom above another structure of this formula, one from our own calculations in space group P4/n."]}, "run_times": {"this_property": ["Our DFT code, r²SCAN+rVV10 single point with density of states (14 atoms, 126 k-points, 1,040-point k-mesh for the density of states): 18 s on 16 vCPUs (Intel Xeon)."]}}